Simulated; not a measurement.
{"formula": "TiMo2S4", "space_group": "C2/m", "property": "magnetic ground state among collinear orders", "method": {"name": "r²SCAN", "program": "dft", "known_error": "On metals with no moment on V to Ni or in an f shell in our tests, it told rightly whether a magnet has a net moment or is an antiferromagnet in 4 of 7, gave moments to 7 of 18 that have no magnetic order, and made weak magnets' moments several times too large. Its competing phases and elements may have used any of our builds. Put on one zero, their energies agreed within 0.13 meV per atom in nine of ten, but about one magnetic run in fifty ended in another state."}, "notes": ["The moments are spins alone, and a site's is that within a sphere whose radius is about 0.4 of its atom's shortest bond.", "Without a U, r²SCAN can turn an insulating sulfide or selenide with moments into a metal, as r²SCAN did GaV₄S₈ in our tests, though most such metals had no gap in HSE06 either.", "r²SCAN can give a metal moments that are too large, or that the real one lacks, and can choose the wrong order."], "caution": "Some of these results are doubtful; see the notes after them.", "values": {"magnetic_order": "antiferromagnetic", "kind_of_order_is_decided_in_this_method": true, "net_moment_μB_per_formula_unit": 0.0, "site_moments_μB": {"Ti": [0.94, -0.94], "Mo": [0.31, -0.31]}, "list_of_orders": [{"order": "the ground state's order (spins opposed in all of the Ti–Ti pairs at 3.25 Å, all at 6.00 Å and half at 6.76 Å)", "energy_meV_per_magnetic_atom": -15.7}, {"order": "spins opposed in all of the Ti–Ti pairs at 3.25 Å, half at 6.00 Å and half at 6.76 Å", "energy_meV_per_magnetic_atom": -13.0}, {"order": "spins opposed in all of the Ti–Ti pairs at 3.25 Å, none at 6.00 Å and half at 6.76 Å", "energy_meV_per_magnetic_atom": -9.8}, {"order": "spins opposed in half of the Ti–Ti pairs at 3.25 Å, none at 6.00 Å and 3/4 at 6.76 Å", "energy_meV_per_magnetic_atom": -0.5}, {"order": "parallel spins", "energy_meV_per_magnetic_atom": 0}]}, "structure": {"cell": {"a": 13.149, "b": 3.255, "c": 5.978, "beta": 113.11}, "sites": [["Ti", "2a", 0, 0, 0], ["Mo", "4i", 0.2587, 0, 0.3145], ["S", "4i", 0.1113, 0, 0.447], ["S", "4i", 0.3601, 0, 0.0205]], "relaxed_in": "r²SCAN", "starting_structure": "a calculated one from the Materials Project"}, "ground_state": {"method": "r²SCAN", "program": "dft", "energy_above_hull_meV_per_atom": 58}, "notes_on_the_results": {"notes": ["By their coarse meshes of k-points, the list's energies can be several meV off.", "Learned potentials relaxed some other structures of this formula and put them higher, and DFT didn't calculate them, so one may still be lower.", "Spins are opposed in all of the Ti–Ti pairs at 3.26 Å. The spins form alternating (1 1 −1) layers, 2.9 Å apart.", "This is the lowest state found from nine collinear starts. The list's distances and energies, per Ti, are from rougher runs with fewer k-points, on the structure relaxed from parallel spins. With the two compared states relaxed and with the full k-points, this state lies 18.5 meV per Ti below parallel spins. The list leaves out further states, from +8.2 up."]}}